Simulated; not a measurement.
{"series": "Reductive elimination of H–nPr from MH2(nPr), in the gas", "what_changes": "the central atom, M", "about": "These values are gathered from the members' own records, and the series may have further members that aren't given here. A pair of members is compared in the methods that have both. The methods disagree on it if two put it in opposite orders, each by more than any stated margin, and it's otherwise too close to tell if one is within that margin. Signs are counted likewise. A percentage is null where the mean size is within the margin. Agreement between methods doesn't show that they're right.", "quantities": [{"quantity": "the reaction's enthalpy at 298 K, in kJ/mol", "methods_and_checks": ["Single points, in Gaussian bases, on PBE0-D3(BJ) structures, with shared vibrational and spin–orbit terms. CCSD(T) is in a triple-zeta basis, with MP2's correction to quadruple zeta. A member may never have been made. The check that follows covers only the members that are marked as within it. On 16 measured enthalpies of reductive elimination (of H2, CH4, SiH4 or a halogen, mostly from groups 13 and 14), ωB97M-V is off by a mean of 11 kJ/mol (3.7%), and passes the marks that were set beforehand."], "members": [{"member": "BH2(nPr)", "note": "The DFT code warned of BH in r²SCAN-D4 (unstable start), so that method's value is less sure.", "ωB97M-V": 354.7, "PBE0-D3(BJ)": 375.1, "r²SCAN-D4": 374.0, "ωB97M(2)": 357.0, "CCSD(T)": 333.4}, {"member": "AlH2(nPr)", "ωB97M-V": 101.6, "PBE0-D3(BJ)": 109.6, "r²SCAN-D4": 123.6, "ωB97M(2)": 101.4, "CCSD(T)": 99.6}, {"member": "GaH2(nPr)", "ωB97M-V": 40.1, "PBE0-D3(BJ)": 48.4, "r²SCAN-D4": 58.3, "ωB97M(2)": 46.2, "CCSD(T)": 40.5}, {"member": "InH2(nPr)", "ωB97M-V": -21.8, "PBE0-D3(BJ)": -23.8, "r²SCAN-D4": -19.4, "ωB97M(2)": -25.8, "CCSD(T)": -34.9}, {"member": "PH2(nPr)", "ωB97M-V": 201.1, "PBE0-D3(BJ)": 193.6, "r²SCAN-D4": 186.1, "ωB97M(2)": 195.1, "CCSD(T)": 186.1}, {"member": "AsH2(nPr)", "ωB97M-V": 120.8, "PBE0-D3(BJ)": 127.2, "r²SCAN-D4": 123.1, "ωB97M(2)": 129.0, "CCSD(T)": 122.3}, {"member": "SbH2(nPr)", "ωB97M-V": 63.2, "PBE0-D3(BJ)": 67.9, "r²SCAN-D4": 61.2, "ωB97M(2)": 68.8, "CCSD(T)": 64.2}, {"member": "BiH2(nPr)", "note": "BiH has a degenerate ground state, whose spin–orbit lowering (about 30 kJ/mol to first order) is treated only roughly, and may be missed in part or wholly. Every method shares that error.", "ωB97M-V": -25.8, "PBE0-D3(BJ)": -18.8, "r²SCAN-D4": -26.2, "ωB97M(2)": -21.9, "CCSD(T)": -21.7}], "agreement": {"margin": 4.0, "all methods": {"on_each_member's_sign": {"agree": 8, "disagree": 0}, "on_each_pair's_order": {"agree": 25, "disagree": 1, "too_close_to_tell": 2}}, "PBE0-D3(BJ) against ωB97M-V": {"on_each_member's_sign": {"agree": 8, "disagree": 0}, "on_each_pair's_order": {"agree": 27, "disagree": 0, "too_close_to_tell": 1}, "mean_difference": 5.66, "mean_absolute_difference_as_percent_of_the_mean_size": 6.9, "mean_absolute_difference_in_changes_between_members_as_percent_of_their_mean_size": 6.3}, "r²SCAN-D4 against ωB97M-V": {"on_each_member's_sign": {"agree": 8, "disagree": 0}, "on_each_pair's_order": {"agree": 25, "disagree": 0, "too_close_to_tell": 3}, "mean_difference": 5.85, "mean_absolute_difference_as_percent_of_the_mean_size": 8.8, "mean_absolute_difference_in_changes_between_members_as_percent_of_their_mean_size": 10.4}, "ωB97M(2) against ωB97M-V": {"on_each_member's_sign": {"agree": 8, "disagree": 0}, "on_each_pair's_order": {"agree": 27, "disagree": 0, "too_close_to_tell": 1}, "mean_difference": 1.99, "mean_absolute_difference_as_percent_of_the_mean_size": 3.9, "mean_absolute_difference_in_changes_between_members_as_percent_of_their_mean_size": 4.2}, "CCSD(T) against ωB97M-V": {"on_each_member's_sign": {"agree": 8, "disagree": 0}, "on_each_pair's_order": {"agree": 27, "disagree": 0, "too_close_to_tell": 1}, "mean_difference": -5.55, "mean_absolute_difference_as_percent_of_the_mean_size": 6.3, "mean_absolute_difference_in_changes_between_members_as_percent_of_their_mean_size": 7.5}}}, {"quantity": "the saddle point's enthalpy over the separate reactants at 298 K, in kJ/mol", "methods_and_checks": ["Single points, in Gaussian bases, on PBE0-D3(BJ) structures, with shared vibrational and spin–orbit terms. CCSD(T) is in a triple-zeta basis, with MP2's correction to quadruple zeta. A member may never have been made. The check that follows covers only the members that are marked as within it. A check on 9 measured activation energies (of β-hydride elimination from alkyls of B, Al and Ga, and of the decay of SiH4, Si2H6 and GeH4) missed its marks, as only 5 gave a saddle in PBE0. With ωB97M-V added for such saddles, 9 of the same cases give one, and ωB97M-V is off by a mean of 10 kJ/mol (6.3%), and most on Si2H6, whose saddle lies under its products. Its changes between like molecules are 83% off, and too few are clear for a verdict."], "members": [{"member": "BH2(nPr)", "note": "The DFT code warned of BH in r²SCAN-D4 (unstable start), so that method's value is less sure.", "ωB97M-V": 392.1, "PBE0-D3(BJ)": 383.9, "r²SCAN-D4": 371.9, "ωB97M(2)": 396.3, "CCSD(T)": 381.6}, {"member": "AlH2(nPr)", "ωB97M-V": 252.3, "PBE0-D3(BJ)": 227.3, "r²SCAN-D4": 215.8, "ωB97M(2)": 254.8, "CCSD(T)": 244.7}, {"member": "GaH2(nPr)", "ωB97M-V": 236.7, "PBE0-D3(BJ)": 215.3, "r²SCAN-D4": 197.9, "ωB97M(2)": 235.0, "CCSD(T)": 219.6}, {"member": "InH2(nPr)", "ωB97M-V": 225.8, "PBE0-D3(BJ)": 202.2, "r²SCAN-D4": 184.1, "ωB97M(2)": 219.3, "CCSD(T)": 201.0}, {"member": "AsH2(nPr)", "note": "The saddle is a singlet, and leads to products of that spin or to their complex. Reaching the triplet product needs a change of spin, and a saddle in that spin may lie lower.", "ωB97M-V": 199.3, "PBE0-D3(BJ)": 198.4, "r²SCAN-D4": 198.3, "ωB97M(2)": 203.4, "CCSD(T)": 202.5}, {"member": "SbH2(nPr)", "note": "The saddle is a singlet, and leads to products of that spin or to their complex. Reaching the triplet product needs a change of spin, and a saddle in that spin may lie lower.", "ωB97M-V": 180.3, "PBE0-D3(BJ)": 173.4, "r²SCAN-D4": 170.3, "ωB97M(2)": 180.6, "CCSD(T)": 178.2}, {"member": "BiH2(nPr)", "note": "The saddle is a singlet, and leads to products of that spin or to their complex. Reaching the triplet product needs a change of spin, and a saddle in that spin may lie lower. BiH has a degenerate ground state, whose spin–orbit lowering (about 30 kJ/mol to first order) is treated only roughly, and may be missed in part or wholly. Every method shares that error.", "ωB97M-V": 147.8, "PBE0-D3(BJ)": 141.5, "r²SCAN-D4": 140.0, "ωB97M(2)": 148.1, "CCSD(T)": 146.0}], "agreement": {"margin": 4.0, "all methods": {"on_each_member's_sign": {"agree": 7, "disagree": 0}, "on_each_pair's_order": {"agree": 19, "disagree": 1, "too_close_to_tell": 1}}, "PBE0-D3(BJ) against ωB97M-V": {"on_each_member's_sign": {"agree": 7, "disagree": 0}, "on_each_pair's_order": {"agree": 20, "disagree": 0, "too_close_to_tell": 1}, "mean_difference": -13.2, "mean_absolute_difference_as_percent_of_the_mean_size": 5.6, "mean_absolute_difference_in_changes_between_members_as_percent_of_their_mean_size": 13.3}, "r²SCAN-D4 against ωB97M-V": {"on_each_member's_sign": {"agree": 7, "disagree": 0}, "on_each_pair's_order": {"agree": 19, "disagree": 1, "too_close_to_tell": 1}, "mean_difference": -22.3, "mean_absolute_difference_as_percent_of_the_mean_size": 9.5, "mean_absolute_difference_in_changes_between_members_as_percent_of_their_mean_size": 23.0}, "ωB97M(2) against ωB97M-V": {"on_each_member's_sign": {"agree": 7, "disagree": 0}, "on_each_pair's_order": {"agree": 21, "disagree": 0}, "mean_difference": 0.457, "mean_absolute_difference_as_percent_of_the_mean_size": 1.2, "mean_absolute_difference_in_changes_between_members_as_percent_of_their_mean_size": 5.0}, "CCSD(T) against ωB97M-V": {"on_each_member's_sign": {"agree": 7, "disagree": 0}, "on_each_pair's_order": {"agree": 20, "disagree": 0, "too_close_to_tell": 1}, "mean_difference": -8.67, "mean_absolute_difference_as_percent_of_the_mean_size": 4.1, "mean_absolute_difference_in_changes_between_members_as_percent_of_their_mean_size": 13.5}}}]}